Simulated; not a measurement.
{"formula": "GdBiO3", "space_group": "R-3", "property": "band gap and magnetic moments under pressure", "method": {"name": "r²SCAN, from cells of slightly less and more volume with the shape and atoms relaxed, at 0 K", "program": "dft", "known_error": "In our tests of r²SCAN on nine mostly stiff crystals without moments, the gap's dE/d ln V was on average 1.0 eV from the measured one and its dE/dP 7 meV per GPa, though a soft crystal's error per GPa can be many times that, and those tests say nothing of a magnet's slopes."}, "notes": ["The slopes leave out spin–orbit coupling, which can change them.", "The remaining notes are on the crystal's structure and ground state.", "With spin–orbit coupling a gap in r²SCAN is usually too narrow, so it needn't be nearer the real one than the gap without.", "r²SCAN can choose the wrong magnetic order, or give one to a crystal that really has none."], "caution": "Some of these results are doubtful; see the notes after them.", "structure": {"cell": {"a": 6.103, "c": 14.778}, "sites": [["Gd", "6c", 0, 0, 0.1365], ["Bi", "6c", 0, 0, 0.3562], ["O", "18f", 0.0405, 0.2867, 0.7454]], "relaxed_in": "r²SCAN", "starting_structure": "a calculated one from the Alexandria database"}, "values": {"gap_slope_with_pressure_meV_per_GPa": null, "gap_slope_with_log_volume_eV": null, "least_direct_gap_slope_with_log_volume_eV": null, "log_moment_slope_with_log_volume": 0.01, "hydrostatic_bulk_modulus_GPa": 65.7}, "ground_state": {"method": "r²SCAN", "program": "dft", "energy_above_hull_meV_per_atom": 81, "band_gap_eV": 3.13, "band_gap_with_spin_orbit_eV": 2.92, "magnetic_order": "antiferromagnetic"}, "notes_on_the_results": {"notes": ["With 2% less and more volume (steps of 0.02 in ln V), and the shape and atoms relaxed, in the same magnetic order, the pressure changes by +1.42 and −1.21 GPa, which is a bulk modulus of 65.7 GPa. Each 1% of volume changes a by 0.15% and c by 0.69%.", "The r²SCAN gap changes by −69 meV when squeezed and by +87 meV when stretched. Those make no single slope. The squeezed side alone gives a dE/d ln V of 3.44 eV and the stretched side 4.35, and neither counts as a result.", "The least direct gap changes by −71 meV when squeezed and by +90 meV when stretched. Those make no single slope. The squeezed side alone gives a dE/d ln V of 3.55 eV and the stretched side 4.49, and neither counts as a result.", "The integral of the spin density's size, which is 1.41 μB per atom, changes by −0.02% when squeezed and by +0.02% when stretched, so d ln m/d ln V is 0.01.", "The remaining notes are on the crystal's structure and ground state.", "Without spin–orbit coupling, a wide gap in r²SCAN of an oxide of Bi is typically within about 10% of the measured edge of absorption."]}, "run_times": {"this_property": ["r²SCAN relaxation in a fixed cell, 5 runs (10 atoms, 6×6×6 k-mesh, spin-polarised): from 17 s (3 steps) to 35 s (6 steps) on 16 vCPUs (AMD EPYC), summing to 2.4 min.", "r²SCAN single point with band energies, 3 runs (10 atoms, 6×6×6 k-mesh, bands at 44 k-points, spin-polarised): 14 to 16 s each on 16 vCPUs (AMD EPYC), summing to 45 s.", "Together these used 50 vCPU-minutes."]}}